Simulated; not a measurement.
{"formula": "CaNi5", "space_group": "Imma", "property": "optical response and colour of a metal", "method": {"name": "r²SCAN", "program": "dft", "known_error": "In our tests on 21 metals, its reflectance near 633 nm missed the measured one by 4 percentage points in the median, but by 19 to 28 in copper, TiN and AuAl₂, and in an earlier test by 38 in VN."}, "notes": ["The spectrum is that of independent particles, without local fields or spin–orbit coupling. The free electrons' damping isn't calculated, but taken as 0.1 eV. The transitions between bands are smeared by 0.1 eV, and their lifetimes, which would smooth peaks and dips, are left out.", "A reflectance is a flat surface's at normal incidence, and the colour is that of its mirror reflection in daylight. They and ε are means over polarisations. The film is free-standing and has that mean ε, and the sunlight is AM1.5G. The sphere is far smaller than the wavelength, and a value for a range is a mean over photon energy.", "These are the figures of the magnetic order that is given, and can change much with that order. The plasma energy and colour can be far off if the moments are false.", "The lowest plasmon is taken as the first energy at which ε₁ rises through zero with an ε₂ under 2, or under 5 if that zero is sharp. The strongest peak of energy loss can lie far higher. Over 8 eV ε₁ often grazes zero, so the plasmon can be many eV wide, and another zero could have counted. Its energy hasn't been tested against measurement.", "The remaining notes are on the crystal's structure and ground state.", "r²SCAN can give a metal moments that are too large, or that the real one lacks, and can choose the wrong order."], "structure": {"cell": {"a": 7.777, "b": 8.459, "c": 4.884}, "sites": [["Ca", "4e", 0, 0.25, 0.748], ["Ni", "4c", 0.25, 0.25, 0.25], ["Ni", "8f", 0.251, 0, 0], ["Ni", "8h", 0, 0.0833, 0.2469]], "relaxed_in": "r²SCAN", "starting_structure": "a calculated one from the Materials Project"}, "values": {"unscreened_plasma_energy_of_free_electrons_eV": 4.43, "least_unscreened_plasma_energy_over_polarisations_eV": 4.21, "polarisation_of_plasmon_and_onset": "along a", "lowest_plasmon_eV": 8.01, "interband_onset_eV": null, "reflectance_percent": {"450 nm": 54, "550 nm": 61, "633 nm": 63, "650 nm": 63}, "permittivity_at_633_nm": {"ε1": -8.3, "ε2": 20}, "interband_ε2": {"0.5 eV": 54, "0.75 eV": 40, "1 eV": 42, "1.25 eV": 28, "1.5 eV": 26, "2 eV": 19, "3 eV": 11, "5 eV": 5.1}, "plasmonic_quality_−ε1/ε2_at_633_nm": 0.41, "colour_CIELAB": {"L*": 82, "a*": -1, "b*": 6, "C*": 6}, "sunlight_absorbed_by_an_opaque_piece_percent": 36, "daylight_through_a_10_nm_film_percent": 25, "width_of_hyperbolic_range_eV": 0.0, "absorption_of_a_small_sphere_in_water_um2_per_um3": {"400 to 700 nm": 18, "700 to 1350 nm": 4.7}, "mean_interband_ε2_from_800_to_2500_nm": 36}, "ground_state": {"method": "r²SCAN", "program": "dft", "energy_above_hull_meV_per_atom": 1, "magnetic_order": "ferromagnetic"}, "notes_on_the_results": {"notes": ["The free electrons' plasma energy is 4.43 eV (4.8 along a, 4.2 along b and 4.2 along c). The plasmon is given for light polarised along a, where the crystal conducts best. With the transitions between bands, the lowest plasmon lies at 8.01 eV, where that polarisation's ε₁ rises through zero and ε₂, with the free electrons' part, is 1.2.", "For light polarised along a, the ε₂ of the transitions between bands is already over 1 at 0.3 eV, the lowest energy that is looked at, so no onset is given. A clear window, in which it stays under 1 just above the plasmon, is looked for only where the plasmon lies under 5 eV.", "The absorption of a small sphere of it in water has no strong, clear peak between 0.5 and 5 eV, but rises to 99 μm² per μm³ by 5 eV. The sphere's plasmon needs ε₁ near −3.5 and a small ε₂.", "The remaining notes are on the crystal's structure and ground state.", "The crystal's structure is within 0.1 Å of space group P6/mmm."]}, "run_times": {"this_property": ["r²SCAN single point with independent-particle optics (12 atoms, 576 k-points, 288-point k-mesh for the optics, 215 bands, k·p interpolation between the k-points, spin-polarised): 4.4 min on 16 vCPUs (Intel Xeon)."]}}